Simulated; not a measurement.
{"material": "amorphous SiO₂/largely crystalline HfO₂ with an oxide layer of 75% P and 25% Li", "family": "dipole layers between amorphous silica and largely crystalline hafnia", "design": {"dopant": "Li", "codopant": "P", "share": 75}, "added_cations_1e14_per_cm2": {"Li": 1.81, "P": 5.44}, "method": "Learned potentials made this structure. NEP89 quenched the two films, and PET-MAD relaxed them, and then, with every mass set to 25 u, melted the middle of the stack at 5000 K, held it at 3200 K for 4.5 ps, cooled it to 1400 K in 9 ps and then to 100 K, and relaxed it. r²SCAN at 500 eV (PAW, Γ point, dipole correction) then relaxed it for up to 12 steps, towards 0.12 eV/Å. Atoms tagged 0 stayed where the potentials put them, and those tagged 2 moved as one body. The undoped stacks' and crystalline oxides' values were calculated beforehand in the DFT code, with the same PAW files. A threshold shift is the vacuum step of a blank, which is the same stack with a layer of HfO₂, less this stack's. In trials with P alone, no chain of bonds joined the silica to the hafnia in 3 of 16 cells. The shift of such a cell is that of two separate faces with the oxide between them, and not of a bonded gate stack.", "check_against_measurements": "This method missed its check: for six elements, differences between mean shifts were 0.32 V off, where 0.25 was allowed and predicting no change gives 0.44. That supports a large change's direction, and not its size. The other quantities are unchecked. No measured shift was compared for Li. No measured shift was compared for P.", "limits": "There is no silicon channel, gate metal or fixed charge, and the layer was put at the interface by hand. The potentials have no explicit long-range electrostatics. PET-MAD's energies favour large dipoles more than r²SCAN's do, so it probably exaggerates differences between layers. The slab's free faces can set its gap. The melt's height is fixed by an assumed volume for each oxide, which the added thickness mostly repeats.", "note": "This is one small glass. Its step scatters from glass to glass by 0.6 to 1.2 V, depending on the layer, so only the mean of many is a prediction. A state's shares are as the DFT code divides it among the atoms, and another division would give other shares.", "zero_of_the_shifts": "The blank only adds HfO₂ to HfO₂, which should shift nothing, yet its vacuum step lies 0.26 ± 0.05 V from that of the stack with no layer, for an unknown cause. So the zero of these shifts is unsure by about that much, and those from the blank were mostly more negative than the measured ones.", "threshold_shift_of_all_cells_V": {"mean": -0.681, "standard_error": 0.123, "cells": 127, "mean_from_the_stack_with_no_layer": -0.417}, "r2SCAN": {"vacuum_step_hafnia_less_silica_eV": -0.292, "slab_gap_eV": 4.063, "highest_filled_state_shares": {"O": 0.95, "Si": 0.0, "Hf": 0.05, "Li": 0.0, "P": 0.0}, "lowest_empty_state_shares": {"O": 0.43, "Si": 0.0, "Hf": 0.56, "Li": 0.0, "P": 0.0}, "threshold_shift_V": -1.53, "largest_force_left_eV_per_angstrom": 0.332, "dopants": {"Li": {"effective_coordination_number": 2.42, "oxygen_bond_angstrom": 1.875, "share_of_its_oxygens_on_Si": 0.0, "share_of_its_oxygens_on_Hf": 0.8}, "P": {"effective_coordination_number": 3.95, "oxygen_bond_angstrom": 1.543, "share_of_its_oxygens_on_Si": 0.04, "share_of_its_oxygens_on_Hf": 0.92}}, "Si_O_Si_bridges": 46, "oxygens_on_one_Si": 4, "O_O_bonds": 0}, "structure_from_the_learned_potentials": {"cell_angstrom": [10.5, 10.5, 30.0], "elements": "O O Si O O O O O O Si Si Si Si O O Si O Si O O O Si Si O O Si O O Si O O O O Si O Si Si O O Si O O O O O O O O Si O O O Si O O O O Si Si Si Si O Si Si O O O O O Si O O Hf O O Hf O Hf Hf O O O Hf Hf O O Hf O Hf O Hf O O O Hf O Hf O O O O O Hf O O O O O O O O O O O O O O O O Hf O O Hf Hf O O O Hf O O Hf Hf O O O Hf O O Hf Hf O Hf Hf Hf O Li O O P O P O O O P O P O Li O P O P O O O O O", "tags": "110010010100100011101110111010101001111001101001011001010110000100111010212121212121211122222212111112212222111211112111111211222211222212212122111111111111111111111111", "positions_angstrom": [[8.108, 3.242, 13.584], [4.404, 8.508, 10.077], [0.344, 5.976, 6.39], [9.718, 9.804, 5.579], [3.072, 2.014, 8.756], [4.152, 6.838, 8.077], [7.251, 0.693, 5.463], [9.111, 4.414, 11.398], [0.529, 8.757, 7.698], [6.851, 9.558, 12.92], [0.458, 9.596, 9.07], [3.5, 6.407, 6.65], [5.423, 5.591, 12.697], [6.832, 5.11, 6.94], [0.654, 3.058, 8.122], [5.507, 4.121, 6.809], [6.914, 10.469, 9.93], [9.361, 8.477, 11.394], [7.828, 5.534, 9.327], [6.113, 8.684, 8.083], [10.255, 2.292, 12.536], [4.304, 2.857, 9.468], [8.093, 5.581, 10.918], [4.323, 5.068, 6.193], [0.312, 8.334, 12.136], [1.608, 9.213, 11.701], [1.958, 4.754, 12.658], [5.189, 3.599, 8.317], [1.45, 1.981, 8.994], [5.562, 2.706, 5.937], [6.719, 5.376, 11.754], [8.28, 10.356, 7.666], [6.361, 0.547, 12.453], [6.818, 10.139, 8.35], [4.544, 0.043, 5.547], [1.205, 1.775, 12.048], [3.228, 3.796, 12.154], [5.742, 8.563, 12.284], [9.631, 9.203, 9.952], [5.759, 1.071, 6.1], [3.595, 9.379, 7.697], [4.348, 6.485, 11.858], [5.304, 1.968, 10.404], [9.48, 6.137, 7.32], [2.966, 9.886, 17.844], [8.721, 3.647, 7.671], [3.735, 7.748, 5.688], [1.692, 9.228, 10.074], [0.486, 8.895, 6.063], [1.232, 2.307, 10.54], [8.74, 7.01, 11.239], [1.92, 6.02, 6.868], [4.563, 8.34, 8.501], [7.907, 2.143, 11.125], [1.916, 9.595, 5.619], [4.609, 4.186, 12.925], [0.292, 7.362, 5.494], [4.366, 8.08, 11.619], [6.609, 1.185, 10.97], [8.717, 0.44, 6.195], [3.476, 9.358, 6.069], [0.119, 4.393, 5.912], [10.071, 3.192, 6.906], [8.836, 2.999, 12.143], [9.642, 1.796, 6.193], [0.574, 0.648, 8.694], [3.02, 8.699, 12.28], [1.3, 0.196, 12.251], [2.622, 2.352, 12.679], [8.234, 5.179, 7.808], [8.334, 9.333, 12.297], [5.866, 0.78, 7.696], [6.666, 5.933, 23.01], [0.79, 2.842, 19.815], [4.917, 7.046, 22.719], [8.399, 5.082, 20.292], [6.665, 4.56, 24.482], [5.01, 2.554, 20.716], [1.419, 3.269, 24.11], [6.588, 5.82, 20.812], [3.168, 4.56, 24.481], [8.475, 5.977, 18.446], [8.418, 8.519, 24.106], [5.226, 9.745, 20.278], [1.42, 9.774, 22.523], [10.068, 1.998, 17.048], [9.62, 1.757, 19.222], [0.876, 0.419, 18.974], [3.166, 5.933, 23.008], [3.167, 9.81, 24.482], [10.167, 0.686, 23.006], [10.167, 4.562, 24.483], [3.167, 2.119, 24.537], [6.667, 7.369, 24.535], [2.412, 1.628, 19.297], [1.419, 4.524, 22.526], [3.105, 2.363, 15.883], [10.237, 5.574, 20.877], [4.703, 3.444, 16.705], [2.574, 4.108, 14.983], [3.23, 5.711, 20.844], [8.415, 4.524, 22.527], [8.418, 3.269, 24.11], [9.794, 0.7, 20.93], [10.167, 2.121, 24.534], [3.166, 7.369, 24.533], [4.917, 1.798, 22.72], [10.167, 7.372, 24.534], [8.395, 0.247, 18.776], [4.448, 8.004, 19.999], [1.393, 5.305, 18.523], [8.416, 9.774, 22.522], [9.901, 8.437, 19.359], [3.131, 3.179, 20.518], [4.283, 0.626, 16.13], [6.353, 1.008, 20.877], [8.417, 7.049, 22.718], [3.646, 0.71, 20.746], [5.595, 4.035, 19.103], [9.115, 3.204, 15.242], [6.834, 2.41, 17.502], [8.44, 3.259, 19.766], [0.888, 9.061, 18.278], [6.667, 0.683, 23.01], [1.421, 7.356, 17.009], [2.345, 2.526, 17.571], [10.166, 9.812, 24.476], [1.418, 8.519, 24.106], [4.917, 9.771, 22.525], [1.419, 1.801, 22.719], [8.678, 9.568, 20.348], [1.522, 4.582, 20.431], [4.918, 4.522, 22.524], [6.668, 2.119, 24.536], [6.668, 9.81, 24.481], [4.918, 8.517, 24.108], [0.044, 9.943, 16.521], [8.417, 1.8, 22.718], [3.167, 0.684, 23.01], [6.205, 7.609, 15.497], [1.417, 7.049, 22.718], [4.794, 6.172, 19.738], [10.166, 5.934, 23.01], [4.918, 3.268, 24.108], [3.614, 6.259, 18.003], [6.974, 0.573, 17.719], [8.244, 7.159, 16.119], [4.603, 8.627, 16.24], [4.294, 9.9, 17.073], [3.555, 3.844, 10.561], [1.519, 4.9, 14.185], [6.905, 8.791, 20.429], [5.44, 9.982, 18.122], [4.681, 1.904, 18.745], [7.86, 5.971, 17.055], [1.348, 6.336, 14.466], [2.127, 6.611, 18.178], [6.327, 6.195, 17.144], [0.271, 7.313, 15.517], [9.418, 1.147, 14.954], [5.512, 2.982, 17.905], [1.39, 1.263, 15.407], [0.02, 0.878, 16.0], [8.279, 4.658, 16.35], [5.792, 6.304, 14.112], [6.87, 9.192, 14.493], [1.939, 7.64, 19.309], [0.175, 4.138, 14.508]]}, "structure_after_r2SCAN": {"cell_angstrom": [10.5, 10.5, 30.0], "elements": "O O Si O O O O O O Si Si Si Si O O Si O Si O O O Si Si O O Si O O Si O O O O Si O Si Si O O Si O O O O O O O O Si O O O Si O O O O Si Si Si Si O Si Si O O O O O Si O O Hf O O Hf O Hf Hf O O O Hf Hf O O Hf O Hf O Hf O O O Hf O Hf O O O O O Hf O O O O O O O O O O O O O O O O Hf O O Hf Hf O O O Hf O O Hf Hf O O O Hf O O Hf Hf O Hf Hf Hf O Li O O P O P O O O P O P O Li O P O P O O O O O", "tags": "110010010100100011101110111010101001111001101001011001010110000100111010212121212121211122222212111112212222111211112111111211222211222212212122111111111111111111111111", "positions_angstrom": [[8.119, 3.187, 13.53], [4.412, 8.524, 10.074], [0.344, 5.976, 6.39], [9.718, 9.804, 5.579], [3.085, 2.019, 8.7], [4.152, 6.838, 8.077], [7.251, 0.693, 5.463], [9.133, 4.427, 11.376], [0.529, 8.757, 7.698], [6.849, 9.651, 12.872], [0.458, 9.596, 9.07], [3.5, 6.407, 6.65], [5.456, 5.624, 12.695], [6.832, 5.11, 6.94], [0.654, 3.058, 8.122], [5.507, 4.121, 6.809], [6.9, 10.487, 9.92], [9.353, 8.506, 11.378], [7.84, 5.549, 9.325], [6.113, 8.684, 8.083], [10.268, 2.261, 12.403], [4.291, 2.869, 9.447], [8.116, 5.595, 10.919], [4.323, 5.068, 6.193], [0.289, 8.446, 12.153], [1.621, 9.251, 11.694], [1.9, 4.858, 12.484], [5.189, 3.599, 8.317], [1.468, 1.977, 8.974], [5.562, 2.706, 5.937], [6.742, 5.382, 11.751], [8.28, 10.356, 7.666], [6.346, 0.627, 12.413], [6.818, 10.139, 8.35], [4.544, 0.043, 5.547], [1.267, 1.821, 12.039], [3.2, 3.932, 12.072], [5.711, 8.634, 12.318], [9.628, 9.188, 9.918], [5.759, 1.071, 6.1], [3.595, 9.379, 7.697], [4.39, 6.51, 11.838], [5.279, 1.987, 10.385], [9.48, 6.137, 7.32], [3.619, 10.358, 17.624], [8.721, 3.647, 7.671], [3.735, 7.748, 5.688], [1.692, 9.233, 10.068], [0.486, 8.895, 6.063], [1.343, 2.314, 10.518], [8.763, 7.025, 11.244], [1.92, 6.02, 6.868], [4.563, 8.34, 8.501], [7.911, 2.18, 11.044], [1.916, 9.595, 5.619], [4.586, 4.236, 12.906], [0.292, 7.362, 5.494], [4.371, 8.105, 11.62], [6.606, 1.233, 10.927], [8.717, 0.44, 6.195], [3.476, 9.358, 6.069], [0.119, 4.393, 5.912], [10.071, 3.192, 6.906], [8.855, 2.996, 12.096], [9.642, 1.796, 6.193], [0.574, 0.648, 8.694], [3.007, 8.678, 12.272], [1.437, 0.25, 12.238], [2.67, 2.479, 12.663], [8.234, 5.179, 7.808], [8.296, 9.395, 12.193], [5.866, 0.78, 7.696], [7.382, 6.225, 22.441], [1.466, 3.132, 19.32], [5.633, 7.339, 22.15], [9.114, 5.406, 19.78], [7.381, 4.852, 23.913], [5.718, 2.809, 20.105], [2.135, 3.562, 23.541], [7.256, 6.069, 20.228], [3.884, 4.853, 23.912], [9.174, 6.426, 17.984], [9.134, 8.812, 23.537], [5.893, 10.005, 19.697], [2.136, 10.067, 21.954], [10.567, 2.253, 16.664], [10.271, 2.077, 18.779], [1.461, 0.72, 18.482], [3.882, 6.225, 22.438], [3.883, 10.102, 23.913], [10.883, 0.979, 22.437], [10.883, 4.855, 23.914], [3.883, 2.412, 23.968], [7.383, 7.662, 23.966], [3.06, 1.858, 18.767], [2.135, 4.816, 21.957], [3.489, 2.657, 15.286], [10.965, 5.868, 20.322], [5.261, 3.621, 16.048], [2.562, 4.419, 14.821], [3.963, 5.98, 20.246], [9.131, 4.817, 21.958], [9.134, 3.561, 23.54], [10.466, 0.98, 20.411], [10.883, 2.414, 23.965], [3.882, 7.661, 23.963], [5.633, 2.09, 22.15], [10.883, 7.665, 23.965], [9.002, 0.584, 18.268], [5.142, 8.273, 19.35], [2.034, 5.588, 17.942], [9.132, 10.066, 21.953], [10.56, 8.727, 18.922], [3.867, 3.468, 19.862], [4.659, 0.877, 15.59], [7.067, 1.274, 20.298], [9.133, 7.341, 22.149], [4.375, 1.019, 20.2], [6.309, 4.212, 18.385], [9.048, 3.244, 15.242], [7.445, 2.597, 16.649], [9.074, 3.629, 19.131], [1.548, 9.346, 17.867], [7.383, 0.976, 22.44], [2.037, 7.706, 16.484], [2.95, 2.732, 17.041], [10.882, 10.105, 23.906], [2.134, 8.812, 23.537], [5.633, 10.063, 21.956], [2.135, 2.093, 22.15], [9.297, 9.886, 19.81], [2.249, 4.882, 19.858], [5.634, 4.814, 21.955], [7.384, 2.412, 23.966], [7.384, 10.103, 23.912], [5.634, 8.809, 23.539], [0.583, 10.146, 16.141], [9.133, 2.093, 22.149], [3.883, 0.976, 22.441], [6.286, 7.75, 15.385], [2.133, 7.342, 22.148], [5.52, 6.446, 19.08], [10.882, 6.227, 22.441], [5.634, 3.561, 23.539], [4.232, 6.532, 17.351], [7.71, 0.642, 16.964], [8.432, 7.495, 15.719], [4.691, 8.876, 15.883], [4.775, 10.237, 16.606], [3.566, 3.914, 10.492], [1.385, 5.013, 14.02], [7.548, 9.053, 19.913], [6.098, 10.191, 17.428], [5.41, 2.083, 18.106], [8.302, 6.371, 16.754], [1.05, 6.435, 14.21], [2.757, 6.897, 17.596], [6.793, 6.628, 17.161], [0.705, 7.934, 15.126], [9.647, 1.219, 14.788], [6.118, 3.172, 17.216], [1.724, 1.503, 14.933], [0.425, 1.087, 15.626], [8.483, 5.02, 16.071], [5.851, 6.356, 14.086], [6.962, 9.351, 14.44], [2.626, 7.882, 18.779], [0.151, 4.118, 14.322]]}, "run_times": ["melt and quench of 2 cells with the learned potential PET-MAD, 64 runs (168 atoms): 2,181 to 4,657 s each on 4 vCPUs (AMD EPYC, Intel Xeon).", "r²SCAN relaxation, 128 runs (168 atoms): 106 to 568 s each on 16 vCPUs (AMD EPYC, Intel Xeon).", "HSE06 single point, 4 runs (168 atoms): 390 to 736 s each on 16 vCPUs (AMD EPYC, Intel Xeon)."]}